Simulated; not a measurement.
{"film": "amorphous InGaZnO₄ (cooled at 3 K/ps)", "defect": "one H in an oxygen vacancy", "method": "Plane-wave PAW DFT in VASP 6.6.1, with the potentials In_d, Ga_d_GW, Zn, O and H, at 450 eV, in a periodic amorphous cell of about 72 metal atoms, made self-consistent at the one k-point (¼, ¼, ¼). Each run begins with a rough one in PBEsol, which in a charged cell gives a BRMIX warning, as it starts from neutral atoms. Every run is a single point at a structure that r²SCAN relaxed in our DFT code, in a cell that a learned potential had quenched. A defect's structure is a minimum from a search about one site. It needn't be the lowest there, nor its charge the stable one. The cell has one defect for about 100 O, and a uniform background cancels any charge. Its O are matched to the perfect film's by the least movement, which also names any vacant site, and a distance from the defect is from the nearest of that site and its H. r²SCAN and LAK are meta-GGAs, and HSE06 is a screened hybrid. A quadrupole coupling, as NMR sees it, is C_Q = eQV_zz/h, where V_zz is the largest principal value in size of the electric field gradient at the nucleus, with the atoms at rest and no spin. η is that tensor's asymmetry, from 0 to 1, and near 1 the sign of C_Q means little. Q is 2.85783 for ²H, −25.58 for ¹⁷O, 772 for ¹¹⁵In, 107 for ⁷¹Ga and 122 for ⁶⁷Zn, in mb (Pyykkö, Mol. Phys. 116, 1328, 2018), the last good to 8%. The cores are frozen, so their polarisation is left out. The atoms described are any H, any hydroxyl's O, the nearest metal to any H on metal and, where electrons are trapped, the nearby metal or pair of metals whose spheres gain most s electrons in r²SCAN. Beside an H, those must also match the metals that hold the electrons in our DFT code. If that leaves no O or no metal, the most changed one is added, which is that within 4 Å whose 1s level the defect moves most, up or down. In, Ga and Zn count as bonded to O within 2.65, 2.35 and 2.5 Å, and to H within 2.45, 2.2 and 2.25, and H to O within 1.3.", "film's_making": "The film is modelled by 8 cubic, periodic and stoichiometric cells of 168 atoms, with no surface and no hydrogen of their own. A learned potential cooled each from a melt, at 3 K/ps from 1,900 to 700 K, at no pressure. r²SCAN relaxed the cells to zero pressure, though a cube keeps a shear stress of about 1 GPa, and aged them: it put a vacancy (neutral, and +2) or a proton at each O, or a hydride beside each metal atom, relaxed, undid that and relaxed again, and kept any form that was over 0.04 eV lower with no O–O or metal–metal bond. A wider search can still find lower ones. A sputtered or ALD film isn't made so, and its structure may differ.", "known_errors": "Against PySCF's r²SCAN with all electrons in 11 small molecules, the gradients at In, Ga and Zn were on average 10 to 12% too small with the usual potentials, and 2 to 4% with semicore ones, which free the next s and p shells. With either they were about 4% too small at O, and 3% too large at H. In four cells of amorphous InGaZnO₄, semicore potentials raised In's by 10%, Ga's by 9% and Zn's by 4%. No value here is corrected for that. In five defects' cells with the usual potentials, a cutoff of 600 eV or four k-points moved an element's in r²SCAN by under 1% on average. No larger cell was tried, and no second code has repeated a film.", "lab_check": "Against seven measured couplings of Zn, Ga and O in crystalline oxides and hydroxides, r²SCAN's median miss was 20%, which misses our bar of 15%, LAK's 20% and HSE06's 18%. r²SCAN's were 20 to 26% too small at three Ga, 43% at the one Zn, and up to 17% too large at three O. With semicore potentials, which we tried afterwards, its median miss was 18%. We found none at In or H, or in a film.", "series": "Quadrupole couplings: single H atoms in oxygen vacancies in amorphous InGaZnO₄ (cooled at 3 K/ps)", "cell": {"name": "cell 8, site 93", "atoms_with_no_defect": "In24 Ga24 Zn24 O96", "side_Å": 12.8, "film's_density_g/cm³": 5.88}, "charge": "−1", "hydrogen_is": "H on metal", "metals_about_the_vacant_site_in_the_perfect_film": "In2GaZn", "atoms_within_4_Å_of_the_defect_or_described_below,_by_their_numbers_in_this_cell,_xyz_in_Å": "the vacant site: 0.02 -0.49 1.29; H 167: 0.00 0.00 0.00; Zn 61: -0.06 1.17 1.33; Ga 41: 0.92 -1.11 2.59; In 5: 0.22 -1.82 -0.60; In 15: -1.67 -1.08 2.13; Zn 51: 1.62 0.91 -1.10; O 161: 1.39 -2.41 1.37; O 122: -1.67 -2.13 0.32; O 107: 0.07 1.59 -2.00; O 123: 2.22 -0.88 -0.90; O 153: 1.60 2.14 0.46; O 82: -1.50 2.26 0.67; O 144: 2.53 -0.07 2.53; Ga 45: -1.42 2.21 -1.23; O 163: 0.83 2.02 2.92; O 130: -0.07 -1.48 -2.76; O 106: -1.69 0.46 3.88; O 139: 0.84 -1.72 4.34; Ga 40: 2.67 1.77 2.02; O 115: -2.98 1.25 -1.49; Zn 70: 0.34 0.40 -3.52; O 114: -3.49 0.00 1.84; O 87: -2.10 -2.42 3.70; Zn 49: -3.46 1.39 0.40; Zn 67: -0.74 2.11 4.18", "about_this_form": ["In r²SCAN this form's highest filled level lies over the conduction edge or within 0.3 eV of it, so in a larger cell the band may take its electrons.", "Its H is bonded as at charge +1, and metals nearby trap the two further electrons. Except in Ga-rich films with no In, such forms nearly always lie over their site's form at +1 in HSE06, even with the Fermi level at the conduction edge."], "nuclei": [{"nucleus": "²H of atom 167", "is": "an H on metal", "neighbours_(and_how_many_O_each_metal_has)": "Zn at 1.78 Å (3 O), In at 1.93 Å (5 O), Zn at 2.16 Å (4 O); nearest O at 2.55 and 2.56 Å", "C_Q_MHz": {"r²SCAN": 0.052, "LAK": 0.054, "HSE06": 0.055}, "η": {"r²SCAN": 0.23, "LAK": 0.24, "HSE06": 0.23}}, {"nucleus": "¹⁷O of atom 107", "is": "the most changed O within 4 Å", "neighbours_(and_how_many_O_each_metal_has)": "Ga at 1.78 Å (4 O), Zn at 1.92 Å (4 O), Zn at 1.95 Å (5 O)", "from_the_defect_Å": 2.55, "in_the_perfect_film": "Ga at 1.83 Å (4 O), Zn at 1.98 Å (4 O), Zn at 2.04 Å (5 O), In at 2.63 Å (6 O)", "moved_from_there_Å": 0.81, "in_the_perfect_film_in_r²SCAN": {"C_Q_MHz": -4.3, "η": 0.35}, "C_Q_MHz": {"r²SCAN": -5.93, "LAK": -5.69, "HSE06": -6.09}, "η": {"r²SCAN": 0.67, "LAK": 0.65, "HSE06": 0.67}}, {"nucleus": "⁶⁷Zn of atom 61", "is": "the nearest metal to an H on metal", "neighbours": "O at 1.93, 2.01 and 2.11 Å; H at 1.78 Å; nearest metal Ga at 2.79 Å", "from_the_defect_Å": 1.66, "in_the_perfect_film": "O at 1.88, 1.94, 1.96 and 2.01 Å; nearest metal Zn at 2.89 Å", "moved_from_there_Å": 0.3, "in_the_perfect_film_in_r²SCAN": {"C_Q_MHz": 21.4, "η": 0.89}, "C_Q_MHz": {"r²SCAN": 16.2, "LAK": 16.6, "HSE06": 16.5}, "η": {"r²SCAN": 0.68, "LAK": 0.66, "HSE06": 0.67}}, {"nucleus": "¹¹⁵In of atom 15", "is": "a metal with a share of the trapped electrons", "neighbours": "O at 2.09, 2.11, 2.14 and 2.33 Å; nearest metal Ga at 2.63 Å", "from_the_defect_Å": 1.98, "in_the_perfect_film": "O at 2.07, 2.09, 2.09, 2.16 and 2.26 Å; nearest metal Zn at 3.21 Å", "moved_from_there_Å": 0.28, "s_electrons_gained_in_r²SCAN": 0.09, "in_the_perfect_film_in_r²SCAN": {"C_Q_MHz": 151, "η": 0.94}, "C_Q_MHz": {"r²SCAN": 181, "LAK": 187, "HSE06": 198}, "η": {"r²SCAN": 0.5, "LAK": 0.61, "HSE06": 0.52}}, {"nucleus": "⁷¹Ga of atom 41", "is": "a metal with a share of the trapped electrons", "neighbours": "O at 1.84, 1.86 and 1.92 Å; nearest metal In at 2.63 Å", "from_the_defect_Å": 1.71, "in_the_perfect_film": "O at 1.78, 1.82, 1.85 and 1.89 Å; nearest metal Zn at 3.01 Å", "moved_from_there_Å": 0.42, "s_electrons_gained_in_r²SCAN": 0.08, "in_the_perfect_film_in_r²SCAN": {"C_Q_MHz": 16.2, "η": 0.83}, "C_Q_MHz": {"r²SCAN": 13.6, "LAK": 14.6, "HSE06": 14.5}, "η": {"r²SCAN": 0.43, "LAK": 0.48, "HSE06": 0.41}}], "other_atoms_within_4_Å": {"columns": "the atom (and its neighbours), its distance from the defect in Å, C_Q in MHz in the perfect film in r²SCAN, the same here in r²SCAN, LAK and HSE06, and η here in r²SCAN", "rows": ["In 5 (5 O and 1 H, was 6 O) 1.93 -244 190 188 199 0.52", "Zn 51 (4 O and 1 H, was 4 O) 2.16 16.4 -19.1 -19.2 -19.9 0.33", "O 161 (InGa2) 2.37 4.45 3.71 3.43 3.98 0.82", "O 122 (In2Zn) 2.55 5.16 5.07 4.54 5.33 0.23", "O 123 (InGaZn) 2.56 5.49 4.89 4.58 5.05 0.64", "O 153 (Ga2Zn2) 2.72 2.84 3.45 3.34 3.54 0.77", "O 82 (GaZn3) 2.80 2.43 2.69 2.49 2.78 0.59", "O 144 (InGa2Zn) 2.84 -2.03 1.98 1.87 2.11 0.93", "Ga 45 (4 O) 2.90 -18.9 -18.4 -18.6 -19.3 0.54", "O 163 (InGaZn2) 3.10 2.34 3.08 2.84 3.26 0.13", "O 130 (In2Zn2) 3.13 -2.55 -2.52 -2.33 -2.77 0.59", "O 106 (In2Zn2) 3.25 -1.79 2.86 2.78 3.00 0.86", "O 139 (In2Ga, was InGa) 3.40 -4.27 4.57 4.30 4.81 0.43", "Ga 40 (5 O) 3.55 12.6 10.0 10.0 10.2 0.78", "O 115 (GaZn2, was InGaZn2) 3.56 3.89 3.84 3.52 4.01 0.72", "Zn 70 (5 O) 3.56 -20.5 13.2 13.4 13.2 0.89", "O 114 (InGaZn2, was InGaZn) 3.58 2.99 -2.13 -1.96 -2.33 0.39", "O 87 (InGaZn, was In2GaZn) 3.75 3.89 4.22 3.92 4.38 0.46", "Zn 49 (5 O) 3.75 16.7 -12.9 -13.1 -13.4 0.93", "Zn 67 (4 O) 3.96 -16.7 -20.6 -20.9 -21.6 0.38"]}, "run_times": ["r²SCAN ground state, with core levels and field gradients, in VASP, 2 runs (168 atoms): 674 to 799 s each on 16 vCPUs (AMD EPYC, Intel Xeon).", "LAK ground state, with core levels and field gradients, in VASP (168 atoms): 695 s on 16 vCPUs (Intel Xeon).", "HSE06 ground state, with core levels and field gradients, in VASP (168 atoms): 4,258 s on 16 vCPUs (AMD EPYC)."]}